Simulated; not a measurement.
{"material": "amorphous Ga₀.₈Si₀.₂O₁.₆ on GaN", "family": "amorphous insulators on GaN and silicon carbide", "design": {"channel": "GaN", "host": "Ga", "guest": "Si", "share": 0.2, "nitrogen": 0}, "what": "one cell of amorphous Ga₀.₈Si₀.₂O₁.₆", "formula": "Ga36O72Si9", "method": "Quenched from the melt with the learned potential PET-MAD, which also gave the vibrations, and relaxed with its cell in r²SCAN (our DFT code). The gap with vibrations is from one snapshot, so its difference from the gap at rest is noisy. A gap is at Γ. It passes over one filled level for every 20 anions, and up to as many empty ones that are spread over fewer than ten atoms. The optical permittivity is from r²SCAN in VASP.", "check_against_measurements": {"summary": "Barriers for holes were compared with 18 photoemission values from three groups, mostly of simple oxides on GaN. A change of insulator within one group's values was 0.63 eV off, against 1.03 eV for predicting no change, but among the metal oxides alone it was hardly better than predicting no change. Barriers for electrons failed the same check (1.6 eV off, no better than no change), and oxynitrides, the interface's own dipole and the other properties are unchecked.", "properties": {"barrier for holes": {"bar": "missed, with an error in a change of 0.63 eV, where 0.5 was allowed and predicting no change gives 1.03", "least_change_taken_as_resolved": "0.65 eV"}}, "failed": {"barrier for electrons": "an error in a change of 1.63 eV, against a bar of 0.50 and 1.60 for predicting no change"}}, "known_limit": "Against 12 measured cases on GaN and SiC, ten of this method's conduction edges were within about 0.8 eV, as often high as low. MgO's was about 3 eV too low, and that of an oxide of Al and Ti 1.5 eV too high. So a change in the barrier for electrons between insulators was no better than predicting none.", "caveats": ["By our own rule, a cell is partly crystallised if its cations' strongest Bragg peak is over half a perfect crystal's. Glassy ones have 0.15 to 0.4 of it, and some lie between.", "The hybrid's gaps of these glasses can miss those of real films by about 2 eV either way. Silica's is 9.9 eV against a measured 8.9 (Afanas'ev and Stesmans, 2000), and MgO's barriers on GaN are 2.3 eV for holes and 0.1 for electrons, against a measured 1.2 and 2.8 (Supardan and colleagues, 2019)."], "quench_ps": 14.7, "partly_crystallised": false, "density_g_cm3": 4.29, "optical_permittivity_zz": 3.037, "gap_ev": {"r2scan": 3.014, "hse06": 4.189, "dielectric_dependent_pbe0": 5.748, "dielectric_dependent_pbe0_with_vibrations": 5.528}, "cations": {"Ga": {"anions_around": 4.417, "median_bond_angstrom": 1.885}, "Si": {"anions_around": 4.0, "median_bond_angstrom": 1.634}}, "largest_force_left_ev_angstrom": 0.021, "structure_from_learned_potential": {"lattice_angstrom": [[11.487, 0.0, 0.0], [0.0, 11.487, 0.0], [0.0, 0.0, 11.487]], "sites_fractional": [["O", 0.3534, 0.3694, 0.778], ["O", 0.0565, 0.5179, 0.0473], ["O", 0.4166, 0.6263, 0.7174], ["O", 0.0189, 0.6861, 0.787], ["Ga", 0.5899, 0.4849, 0.5517], ["O", 0.9846, 0.8201, 0.5555], ["O", 0.7533, 0.8559, 0.1737], ["Ga", 0.3604, 0.9991, 0.2394], ["Ga", 0.1736, 0.2866, 0.3274], ["Ga", 0.2256, 0.9154, 0.505], ["O", 0.8032, 0.9744, 0.5655], ["Ga", 0.9591, 0.0585, 0.8674], ["Ga", 0.025, 0.5196, 0.4124], ["O", 0.5875, 0.7665, 0.7873], ["Ga", 0.3209, 0.3662, 0.6234], ["O", 0.0204, 0.6537, 0.3173], ["Ga", 0.06, 0.6987, 0.6318], ["Ga", 0.0974, 0.3614, 0.0799], ["Ga", 0.9467, 0.125, 0.3348], ["Ga", 0.8428, 0.206, 0.0692], ["O", 0.6335, 0.5429, 0.7096], ["O", 0.1727, 0.3168, 0.936], ["O", 0.9381, 0.3348, 0.0889], ["O", 0.666, 0.6309, 0.2893], ["Ga", 0.6802, 0.468, 0.8487], ["Ga", 0.5196, 0.5755, 0.0572], ["O", 0.7048, 0.3649, 0.2928], ["O", 0.6962, 0.2571, 0.0912], ["O", 0.9108, 0.9441, 0.9859], ["O", 0.2066, 0.7275, 0.1819], ["O", 0.9775, 0.9191, 0.7817], ["Ga", 0.8871, 0.4815, 0.0355], ["O", 0.2989, 0.5143, 0.538], ["Si", 0.3285, 0.6537, 0.2132], ["Si", 0.6966, 0.0073, 0.6539], ["O", 0.2262, 0.9569, 0.1671], ["Ga", 0.3629, 0.2595, 0.1103], ["Ga", 0.4767, 0.9139, 0.4934], ["O", 0.8553, 0.478, 0.4136], ["O", 0.6159, 0.9182, 0.9638], ["O", 0.8312, 0.1592, 0.9147], ["O", 0.6005, 0.7138, 0.0777], ["O", 0.4871, 0.5203, 0.406], ["O", 0.4554, 0.174, 0.7093], ["O", 0.4813, 0.3672, 0.5851], ["Ga", 0.4555, 0.242, 0.3455], ["Si", 0.7818, 0.3509, 0.4104], ["O", 0.5489, 0.147, 0.9248], ["O", 0.114, 0.0194, 0.5631], ["O", 0.2396, 0.5719, 0.8744], ["O", 0.7849, 0.7595, 0.8987], ["O", 0.2275, 0.1334, 0.7826], ["Si", 0.1557, 0.8564, 0.2266], ["Ga", 0.8923, 0.9427, 0.1421], ["Si", 0.6808, 0.8437, 0.8605], ["O", 0.0748, 0.4071, 0.3206], ["Si", 0.3511, 0.4861, 0.4068], ["O", 0.2192, 0.3158, 0.1669], ["O", 0.0359, 0.7315, 0.0035], ["O", 0.4143, 0.3582, 0.9886], ["O", 0.8902, 0.1006, 0.178], ["Ga", 0.7357, 0.6891, 0.1616], ["Ga", 0.6893, 0.178, 0.8477], ["O", 0.0365, 0.5629, 0.5597], ["Ga", 0.1264, 0.1587, 0.6497], ["O", 0.3484, 0.9577, 0.6008], ["O", 0.0147, 0.8435, 0.1963], ["O", 0.8314, 0.7589, 0.3958], ["O", 0.6937, 0.359, 0.5227], ["O", 0.691, 0.1488, 0.6818], ["O", 0.8594, 0.2363, 0.4082], ["O", 0.623, 0.3243, 0.8198], ["O", 0.1014, 0.1486, 0.3393], ["O", 0.3649, 0.1577, 0.2425], ["Ga", 0.4674, 0.2723, 0.8469], ["Ga", 0.7706, 0.6142, 0.4118], ["Ga", 0.5403, 0.6925, 0.3831], ["Ga", 0.986, 0.8063, 0.3918], ["O", 0.3562, 0.9527, 0.3891], ["O", 0.5755, 0.9676, 0.6057], ["Ga", 0.9385, 0.8062, 0.8912], ["Ga", 0.5993, 0.8702, 0.1176], ["O", 0.4405, 0.7512, 0.5001], ["Ga", 0.293, 0.4333, 0.9093], ["O", 0.5484, 0.5629, 0.8984], ["Ga", 0.1003, 0.6212, 0.9086], ["O", 0.5398, 0.1645, 0.4483], ["O", 0.4333, 0.7329, 0.2595], ["O", 0.207, 0.7621, 0.5894], ["Ga", 0.7586, 0.9025, 0.4181], ["Si", 0.6359, 0.3545, 0.1709], ["O", 0.1428, 0.8596, 0.3693], ["Ga", 0.5654, 0.226, 0.5928], ["O", 0.3284, 0.3453, 0.3835], ["O", 0.3176, 0.1451, 0.9946], ["Si", 0.1987, 0.1707, 0.9187], ["O", 0.6054, 0.87, 0.3876], ["O", 0.8983, 0.9669, 0.3571], ["O", 0.7268, 0.9527, 0.7802], ["O", 0.2816, 0.5638, 0.3134], ["Ga", 0.337, 0.6741, 0.5929], ["O", 0.3875, 0.9473, 0.8555], ["O", 0.5016, 0.3193, 0.207], ["O", 0.4778, 0.9717, 0.1282], ["Ga", 0.97, 0.9677, 0.6279], ["O", 0.6366, 0.4753, 0.0979], ["Ga", 0.3688, 0.0394, 0.7319], ["Ga", 0.4679, 0.0152, 0.9672], ["O", 0.0774, 0.1177, 0.9595], ["O", 0.826, 0.4733, 0.8957], ["O", 0.866, 0.6064, 0.1337], ["Si", 0.5415, 0.6355, 0.7725], ["O", 0.3688, 0.5796, 0.0998], ["O", 0.9791, 0.1252, 0.708], ["O", 0.2003, 0.2766, 0.577], ["O", 0.6483, 0.6296, 0.5099], ["Ga", 0.023, 0.6652, 0.1539]]}, "structure_after_r2scan": {"lattice_angstrom": [[11.452, -0.017, -0.022], [-0.017, 11.418, -0.066], [-0.022, -0.066, 11.589]], "sites_fractional": [["O", 0.3557, 0.3727, 0.7805], ["O", 0.0564, 0.5181, 0.0463], ["O", 0.4123, 0.6271, 0.7178], ["O", 0.0231, 0.6848, 0.7842], ["Ga", 0.5899, 0.4849, 0.5513], ["O", 0.9856, 0.8204, 0.5548], ["O", 0.7542, 0.8551, 0.1725], ["Ga", 0.3621, 0.9965, 0.2381], ["Ga", 0.173, 0.2866, 0.3232], ["Ga", 0.2255, 0.9187, 0.5031], ["O", 0.8042, 0.9746, 0.5679], ["Ga", 0.9594, 0.0586, 0.8668], ["Ga", 0.0243, 0.5209, 0.408], ["O", 0.5838, 0.7675, 0.7869], ["Ga", 0.3219, 0.3697, 0.627], ["O", 0.0169, 0.6543, 0.314], ["Ga", 0.062, 0.6999, 0.63], ["Ga", 0.0973, 0.3615, 0.0794], ["Ga", 0.9467, 0.1231, 0.3341], ["Ga", 0.842, 0.2031, 0.0707], ["O", 0.6301, 0.5438, 0.7094], ["O", 0.1734, 0.3158, 0.937], ["O", 0.9374, 0.3337, 0.0861], ["O", 0.6653, 0.6293, 0.292], ["Ga", 0.6821, 0.4717, 0.8456], ["Ga", 0.519, 0.5715, 0.0566], ["O", 0.7047, 0.3654, 0.2944], ["O", 0.6947, 0.251, 0.0971], ["O", 0.909, 0.9432, 0.9822], ["O", 0.2054, 0.7246, 0.1831], ["O", 0.9787, 0.9185, 0.7799], ["Ga", 0.8868, 0.4807, 0.034], ["O", 0.2992, 0.5153, 0.5388], ["Si", 0.3277, 0.6512, 0.2158], ["Si", 0.6972, 0.0089, 0.6543], ["O", 0.227, 0.9543, 0.1668], ["Ga", 0.3641, 0.2593, 0.1112], ["Ga", 0.4766, 0.917, 0.4917], ["O", 0.8556, 0.4777, 0.4154], ["O", 0.6167, 0.917, 0.9628], ["O", 0.8315, 0.1596, 0.9156], ["O", 0.5997, 0.7111, 0.0808], ["O", 0.4863, 0.5186, 0.4076], ["O", 0.4563, 0.1753, 0.7097], ["O", 0.4811, 0.3677, 0.5868], ["Ga", 0.4541, 0.2413, 0.3453], ["Si", 0.7817, 0.3501, 0.4111], ["O", 0.5498, 0.1464, 0.9225], ["O", 0.1138, 0.0224, 0.5632], ["O", 0.2434, 0.5738, 0.8836], ["O", 0.7847, 0.758, 0.8911], ["O", 0.2284, 0.1325, 0.7843], ["Si", 0.155, 0.8553, 0.2268], ["Ga", 0.8926, 0.9401, 0.1365], ["Si", 0.6802, 0.8439, 0.858], ["O", 0.0724, 0.4063, 0.3164], ["Si", 0.3497, 0.4854, 0.4087], ["O", 0.2198, 0.3162, 0.1658], ["O", 0.0341, 0.7322, 0.0012], ["O", 0.4159, 0.3579, 0.9903], ["O", 0.8912, 0.0976, 0.1777], ["Ga", 0.7342, 0.6869, 0.1659], ["Ga", 0.6902, 0.1782, 0.847], ["O", 0.041, 0.5644, 0.5541], ["Ga", 0.1267, 0.1609, 0.6526], ["O", 0.3487, 0.9624, 0.5983], ["O", 0.0143, 0.8438, 0.1939], ["O", 0.8301, 0.7592, 0.3983], ["O", 0.6933, 0.358, 0.522], ["O", 0.692, 0.1512, 0.6822], ["O", 0.8587, 0.2345, 0.4077], ["O", 0.6251, 0.3259, 0.8229], ["O", 0.1018, 0.148, 0.337], ["O", 0.365, 0.1562, 0.2409], ["Ga", 0.4697, 0.2742, 0.8476], ["Ga", 0.7701, 0.6139, 0.414], ["Ga", 0.5398, 0.6925, 0.3841], ["Ga", 0.9852, 0.8072, 0.3923], ["O", 0.3565, 0.954, 0.3875], ["O", 0.5758, 0.9702, 0.6046], ["Ga", 0.9387, 0.8052, 0.8868], ["Ga", 0.6011, 0.8695, 0.1139], ["O", 0.4417, 0.7529, 0.5007], ["Ga", 0.2939, 0.4326, 0.9122], ["O", 0.5471, 0.5636, 0.8984], ["Ga", 0.102, 0.623, 0.9078], ["O", 0.536, 0.1636, 0.4487], ["O", 0.4316, 0.7327, 0.2627], ["O", 0.2082, 0.766, 0.5886], ["Ga", 0.7587, 0.9034, 0.4202], ["Si", 0.6359, 0.3529, 0.1734], ["O", 0.142, 0.8608, 0.3681], ["Ga", 0.5639, 0.2251, 0.5927], ["O", 0.3258, 0.3438, 0.3845], ["O", 0.319, 0.1436, 0.9956], ["Si", 0.2001, 0.169, 0.9196], ["O", 0.6056, 0.8714, 0.388], ["O", 0.8996, 0.9665, 0.3613], ["O", 0.7249, 0.9547, 0.7799], ["O", 0.2804, 0.5629, 0.3158], ["Ga", 0.3377, 0.6766, 0.5916], ["O", 0.3883, 0.9473, 0.8535], ["O", 0.5008, 0.3203, 0.2092], ["O", 0.4784, 0.9703, 0.1262], ["Ga", 0.9707, 0.9686, 0.6282], ["O", 0.6375, 0.4724, 0.0988], ["Ga", 0.3697, 0.0397, 0.7319], ["Ga", 0.4673, 0.0155, 0.9669], ["O", 0.0788, 0.1152, 0.9597], ["O", 0.8278, 0.4778, 0.8941], ["O", 0.8649, 0.607, 0.1312], ["Si", 0.5374, 0.6352, 0.7736], ["O", 0.3696, 0.575, 0.1046], ["O", 0.9794, 0.1261, 0.7103], ["O", 0.1992, 0.2806, 0.5834], ["O", 0.6481, 0.6303, 0.5111], ["Ga", 0.022, 0.6654, 0.1511]]}, "run_times": ["r²SCAN and HSE06 on the channel's crystal in our DFT code (4 atoms): 11 s on 16 vCPUs (Intel Xeon).", "melt, quench and vibrations of the glass with PET-MAD, 6 runs (117 atoms): 2,373 to 4,207 s each on 4 vCPUs (AMD EPYC).", "r²SCAN relaxation of the glass in our DFT code, 6 runs (117 atoms): 227 to 546 s each on 16 vCPUs (AMD EPYC, Intel Xeon).", "levels of the glass in our DFT code, once with HSE06 and twice with dielectric-dependent PBE0, 6 runs (117 atoms): 322 to 567 s each on 16 vCPUs (AMD EPYC).", "melt and quench of the insulator on the channel with PET-MAD, 10 runs (307 atoms): 1,453 to 2,042 s each on 16 vCPUs (AMD EPYC).", "r²SCAN relaxation of the stack in our DFT code, 10 runs (397 atoms): 385 to 1,086 s each on 16 vCPUs (AMD EPYC, Intel Xeon)."]}